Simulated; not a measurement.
{"formula": "MgHgSn2As4", "space_group": "I-4", "property": "effective masses", "method": {"name": "r²SCAN+rVV10 without spin–orbit coupling or phonons, as the bare bands' conductivity masses, averaged over each edge's carriers at 300 K", "program": "The DFT code and BoltzTraP2 26.3.1"}, "notes": ["A carrier's mass is the harmonic mean over directions.", "The distance to the next band is the least at one k-point, among the states within 0.1 eV of the edge.", "A density-of-states mass gives the effective density of states at 300 K, and can lie under the conductivity mass where a band isn't parabolic.", "Spin–orbit coupling on its heavy atoms can change the masses markedly.", "The remaining notes are on the crystal's structure and ground state.", "The ground state's two gaps alone don't show whether spin–orbit coupling has inverted the bands."], "caution": "Some of these results are doubtful; see the notes after them.", "structure": {"cell": {"a": 6.097, "c": 11.915}, "sites": [["Mg", "2a", 0, 0, 0], ["Hg", "2c", 0, 0.5, 0.25], ["Sn", "2b", 0, 0, 0.5], ["Sn", "2d", 0, 0.5, 0.75], ["As", "8g", 0.2466, 0.2517, 0.8766]], "relaxed_in": "r²SCAN+rVV10", "starting_structure": "a calculated one from the Open Quantum Materials Database"}, "values": {"electron_mass_mₑ": 0.027, "electron_masses_by_direction_mₑ": {"in the ab plane": 0.027, "along c": 0.028}, "electron_density_of_states_mass_mₑ": 0.022, "effective_density_of_conduction_states_at_300_K_per_cm3": 8.4e+16, "conduction_bottom_at": "Γ", "distance_to_the_next_conduction_band_eV": 1.49, "hole_mass_mₑ": 0.46, "hole_masses_by_direction_mₑ": {"in the ab plane": 0.47, "along c": 0.44}, "hole_density_of_states_mass_mₑ": 0.96, "effective_density_of_valence_states_at_300_K_per_cm3": 2.3e+19, "valence_top_at": "Γ", "distance_to_the_next_valence_band_eV": 0.0}, "ground_state": {"method": "r²SCAN+rVV10", "program": "dft", "energy_above_hull_meV_per_atom": 13, "magnetic_order": "none"}, "notes_on_the_results": {"notes": ["Spin–orbit coupling may invert these bands, which would make these masses false.", "The gap of these bands, 0.17 eV, is well under HSE06's with spin–orbit coupling, 0.34, so a light band's mass is probably too light.", "The remaining notes are on the crystal's structure and ground state.", "In r²SCAN+rVV10, a gap as narrow as this crystal's is often half the real one, or less."], "on_the_method": {"known_error": "These bands' gap is far from HSE06's, which our tests don't cover, and a light band's mass can then be off by a factor of two or more."}}, "run_times": {"this_property": ["r²SCAN+rVV10 single point with band energies (8 atoms, 5×5×5 k-mesh, bands at 39 k-points): 24 s on 4 vCPUs (AMD EPYC).", "r²SCAN+rVV10 single point with band energies, 5 runs (8 atoms, 5×5×5 k-mesh): from 13 s (bands at 178 k-points) to 20 s (bands at 320 k-points) on 16 vCPUs (AMD EPYC), summing to 88 s.", "BoltzTraP2, band interpolation and Boltzmann transport (8 atoms, 4 bands, 721 irreducible k-points): 19 s on 4 vCPUs (AMD EPYC).", "Together these used 26 vCPU-minutes."]}}